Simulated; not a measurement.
{"subject": "A step of wet etching: the Si–N bond of Si(NHSiH₃)(NH₂)₂–NHSiH₃, attacked in water by two HF, with 3 further water molecules", "context": "The cluster is a free molecule that stands for one site of silicon nitride, with no lattice to hold it. The etchant is met in concentrated HF. Clusters and etchants are crossed systematically, so this needn't be a workable etch, and one step's rate isn't a film's etch rate.", "cluster_smiles": "N[Si:1](N)(N[SiH3])[NH:2][SiH3]", "etchant_smiles": "[FH:3].F", "numbered_atoms": "1 is the centre, 2 leaves it, and 3 or an atom like it attacks. Protons on N, O, S and halogens are free to move, so the names are of the starting forms.", "total_charge": 0, "method": {"search": "A learned potential (OrbMol-v2), with a correction for the solvent that we fitted to DFT, searched at random for the complexes, intermediates and saddles, with protons passing directly or by way of the other molecules. It kept only paths on which the named etchant breaks the named bond, though a water may bind the centre too, and which leave the cluster's other bonds whole. So an attack by another of the molecules, on another bond or on a capping group may be faster. Most of that search ran on a quicker network that we taught to copy the potential, which then refined the lowest. All structures are closed shells, so no path by way of radicals, or of the solid's own electrons and holes, was searched.", "structures_and_vibrations": "B3LYP-D4 in PySCF, in a C-PCM continuum of water with SMD's radii (but at least 2 Å for metals), then converged the lowest candidates, followed each saddle downhill to both its ends by relaxations in short steps, and gave the vibrations, by differences of its forces. Its basis is def2-SVP on H to F, and def2-TZVP on heavier atoms without the main groups' f functions, with diffuse functions on N, chalcogens and halogens. Every structure, vibration and energy here is from DFT or beyond. ", "energies": "Final energies are single points by PySCF, in the def2-TZVPD basis with density fitting, in SMD's continuum of water at 25 °C, with SMD18's radii for Br and I and at least 2 Å for each metal. Elements past Kr have def2's scalar-relativistic core potentials, and there is no other relativity, no spin–orbit coupling and no counterpoise correction. The second continuum is C-PCM, with 1.2 times the van der Waals radii (1.32 Å for H, and at least 2.4 Å for metals) and no surface tensions. The values in a vacuum are on the same structures. There most ions with two or more negative charges don't bind their last electrons, which only the basis holds in. CCSD(T) is a composite estimate of its basis limit in a vacuum, with ωB97M-V's solvation energy added: Hartree–Fock in quadruple zeta, MP2's correlation extrapolated from triple and quadruple zeta (both by PySCF), and Psi4's DLPNO-CCSD(T) less its local MP2 in triple zeta, with its normal cut-offs, but for a tight one on pairs and looser ones on triples. The bases are jun-cc-pV(n+d)Z for H, B to F and Al to Cl, cc-pwCVnZ for the d block, and aug-cc-pwCVnZ less its highest diffuse shell for the heavier p block, with core potentials from Cu on. The d block's outer cores and the heavier p block's d shells are correlated, and other cores are frozen. On 14 small reactions of ours, the local approximation was 0.014 eV (0.6% of their mean size) from canonical CCSD(T) on average, and at most 0.04 eV (3%), and bound every complex a little too weakly.", "charges_and_bond_orders": "Charges, Wiberg's bond orders (both in intrinsic atomic orbitals) and frontier levels are ωB97M-V's in SMD. Atoms are numbered by their lines in that point's own structure, and angles are in degrees.", "free_energies": "A free energy adds to each method's energy the zero-point and thermal terms of a rigid rotor and harmonic oscillator, with Grimme's free-rotor entropy for soft modes, at 1 mol/L. Each state is the lowest arrangement that was found for it, with no symmetry number or entropy of conformers, so values are for one bond. Changes of conformer and of hydrogen bonds, the moves of protons away from an intermediate's centre or within the reactants' and products' complexes, and a metal's uptake of water are all taken to be fast.", "barriers_and_rates": "The barrier is the largest rise in free energy along the path, from the separate reactants, their complex, or any intermediate that is reached before that rise's top. B3LYP-D4, with estimated thermal terms, judges which minima off the path are so reached. But where such a minimum seemed deep enough to raise the barrier, and its way in lay within about 30 kJ/mol of that top, ωB97M-V at 25 °C settles it for all methods. Every method's barrier is along the path that is lowest by ωB97M-V, which needn't be its own lowest. Rates are Eyring's, with no tunnelling or recrossing. The continuum is that of pure water at 25 °C at every temperature, which is a rough stand-in for a hot or concentrated bath, and its own entropy is counted in the energy. Bringing molecules together costs a gas's entropy here, so a barrier from the separate reactants probably grows too fast with temperature, by roughly 15 kJ/mol in 100 K, and these rates give no reliable activation energy."}, "known_errors": "These calculations missed their check against measurements, in every method. On 31 measured rates of molecules in water, ωB97M-V's barriers are 13 kJ/mol (17%) off on average, which is over a hundredfold in rate. It orders 49 of 53 clearly different pairs of molecules' rates rightly, but its differences are about as far off as the measured ones are large. Against 19 etch rates of Si, Ge and their compounds, each taken as one site's barrier, it's 27 kJ/mol (30%) off, and orders only 16 of 21 clear pairs rightly, so it doesn't predict selectivities. Its 22 activation energies are 30 kJ/mol (51%) too low on average. No molecule tested an oxidation, fluoride's attack on Si, or any bond of Si or Ge but Si–O, and nothing tested HfO₂, ZrO₂, a low-k film or any III–V compound but AlN. For Si–N bonds, ωB97M-V's barriers are 38 kJ/mol (40%) too low on average against six etch rates of silicon nitride, and they wrongly make it faster than silica in dilute HF. In our own tests, three new searches in place of the one, with an earlier and less thorough way of following them up, moved 102 barriers by 4 kJ/mol (6%) on average, 13 of them by over 10, and by at most 26. Converging and vibrating the structures again in a triple-zeta basis on every atom moved 21 smaller cases' barriers by 1.2 kJ/mol (1.4%) on average, and by at most 4. The forces leave out the grid's response. Adding it, on a finer grid, moved 34 structures' free energies by 0.3 kJ/mol on average (0.4% of a typical barrier), and by at most 3.", "separate_reactants": {"about": "The zero of every level is the cluster alone at 1 mol/L, and the etchant together with its waters at 1 mol/L, each in the continuum. That leaves out the coming together of HF and HF from a dilute bath, whose free energy is +4 kJ/mol by ωB97M-V at 1 mol/L, from three waters round each.", "cluster": {"centre": "Si2", "centre's_charge": 1.74, "centre's_neighbours": [{"atoms": "Si2–N6", "group": "NH(Si), which leaves", "length_ang": 1.727, "bond_order": 0.76, "charge": -1.2, "hydrogen_bonds_accepted": 0}, {"atoms": "Si2–N1", "group": "NH₂", "length_ang": 1.717, "bond_order": 0.82, "charge": -1.05, "hydrogen_bonds_accepted": 0, "angle_from_the_leaving_atom": 105}, {"atoms": "Si2–N3", "group": "NH₂", "length_ang": 1.723, "bond_order": 0.78, "charge": -1.05, "hydrogen_bonds_accepted": 0, "angle_from_the_leaving_atom": 103}, {"atoms": "Si2–N4", "group": "NH(Si)", "length_ang": 1.727, "bond_order": 0.76, "charge": -1.2, "hydrogen_bonds_accepted": 0, "angle_from_the_leaving_atom": 118}], "highest_filled_eV": -9.36, "lowest_empty_eV": 0.837}, "etchant_with_its_waters": {"molecules": "2 HF + 3 H₂O", "highest_filled_eV": -11.835}}, "mechanism": "associative: the centre takes a new group, and the bond breaks afterwards", "lowest_path_found": [{"point": "the reactants' complex", "molecules": "Si₃H₁₃N₄⁺ + HF₂⁻ + 3 H₂O", "free_energy_at_25_C_kJ_per_mol": {"ωB97M-V": -11.0, "PBE0-D3(BJ)": -17.3, "r²SCAN-D4": -15.6, "LC-ωPBE-D3(BJ)": -15.4, "ωB97M-V in C-PCM": -6.3}, "energy_without_thermal_terms_by_ωB97M-V_kJ_per_mol": -74.3, "centre": "Si2", "centre's_charge": 1.78, "centre's_neighbours": [{"atoms": "Si2–N6", "group": "NH(Si), which leaves", "length_ang": 1.698, "bond_order": 0.83, "charge": -1.19, "hydrogen_bonds_accepted": 0}, {"atoms": "Si2–N1", "group": "NH₂", "length_ang": 1.706, "bond_order": 0.84, "charge": -1.02, "hydrogen_bonds_accepted": 1, "angle_from_the_leaving_atom": 112}, {"atoms": "Si2–N3", "group": "NH₃", "length_ang": 1.829, "bond_order": 0.57, "charge": -0.81, "hydrogen_bonds_accepted": 0, "angle_from_the_leaving_atom": 108}, {"atoms": "Si2–N4", "group": "NH(Si)", "length_ang": 1.704, "bond_order": 0.81, "charge": -1.19, "hydrogen_bonds_accepted": 0, "angle_from_the_leaving_atom": 111}]}, {"point": "saddle 1", "what": "Between the two ends of its descents, Si2–F8 forms and H26 moves from F8 to F9.", "unstable_mode_per_cm": "66i", "that_mode_mostly_changes": ["Si2–F8"], "free_energy_at_25_C_kJ_per_mol": {"ωB97M-V": 5.5, "PBE0-D3(BJ)": 8.5, "r²SCAN-D4": 3.4, "LC-ωPBE-D3(BJ)": 5.3, "ωB97M-V in C-PCM": 14.1}, "energy_without_thermal_terms_by_ωB97M-V_kJ_per_mol": -67.2, "centre": "Si2", "centre's_charge": 1.76, "centre's_neighbours": [{"atoms": "Si2–N6", "group": "NH(Si), which leaves", "length_ang": 1.705, "bond_order": 0.82, "charge": -1.18, "hydrogen_bonds_accepted": 0}, {"atoms": "Si2–N1", "group": "NH₃", "length_ang": 1.867, "bond_order": 0.54, "charge": -0.78, "hydrogen_bonds_accepted": 0, "angle_from_the_leaving_atom": 101}, {"atoms": "Si2–N3", "group": "NH₂", "length_ang": 1.719, "bond_order": 0.82, "charge": -1.01, "hydrogen_bonds_accepted": 1, "angle_from_the_leaving_atom": 124}, {"atoms": "Si2–N4", "group": "NH(Si)", "length_ang": 1.701, "bond_order": 0.81, "charge": -1.18, "hydrogen_bonds_accepted": 0, "angle_from_the_leaving_atom": 114}, {"atoms": "Si2–F8", "group": "F", "length_ang": 2.567, "bond_order": 0.09, "charge": -0.61, "hydrogen_bonds_accepted": 1, "angle_from_the_leaving_atom": 79}], "other_changing_bonds": [{"atoms": "F8–H26", "length_ang": 1.16, "bond_order": 0.39}, {"atoms": "F9–H26", "length_ang": 1.126, "bond_order": 0.42}]}, {"point": "intermediate 1", "what": "an adduct", "molecules": "Si₃H₁₃N₄F + HF + 3 H₂O", "free_energy_at_25_C_kJ_per_mol": {"ωB97M-V": -50.3, "PBE0-D3(BJ)": -47.3, "r²SCAN-D4": -53.6, "LC-ωPBE-D3(BJ)": -53.4, "ωB97M-V in C-PCM": -39.1}, "energy_without_thermal_terms_by_ωB97M-V_kJ_per_mol": -120.6, "centre": "Si2", "centre's_charge": 1.76, "centre's_neighbours": [{"atoms": "Si2–N6", "group": "NH(Si), which leaves", "length_ang": 1.747, "bond_order": 0.74, "charge": -1.16, "hydrogen_bonds_accepted": 1}, {"atoms": "Si2–N1", "group": "NH₂", "length_ang": 1.79, "bond_order": 0.66, "charge": -0.92, "hydrogen_bonds_accepted": 1, "angle_from_the_leaving_atom": 118}, {"atoms": "Si2–N3", "group": "NH₃", "length_ang": 1.969, "bond_order": 0.46, "charge": -0.77, "hydrogen_bonds_accepted": 0, "angle_from_the_leaving_atom": 91}, {"atoms": "Si2–N4", "group": "NH(Si)", "length_ang": 1.727, "bond_order": 0.79, "charge": -1.17, "hydrogen_bonds_accepted": 0, "angle_from_the_leaving_atom": 123}, {"atoms": "Si2–F8", "group": "F", "length_ang": 1.75, "bond_order": 0.43, "charge": -0.6, "hydrogen_bonds_accepted": 1, "angle_from_the_leaving_atom": 90}]}, {"point": "saddle 2", "what": "Between the two ends of its descents, H25 moves from F9 to O11 and H29 moves from O11 to N1.", "unstable_mode_per_cm": "919i", "that_mode_mostly_changes": ["N1–H29", "O11–H29", "O11–H25", "F9–H25"], "free_energy_at_25_C_kJ_per_mol": {"ωB97M-V": -43.3, "PBE0-D3(BJ)": -45.7, "r²SCAN-D4": -58.0, "LC-ωPBE-D3(BJ)": -46.2, "ωB97M-V in C-PCM": -36.0}, "energy_without_thermal_terms_by_ωB97M-V_kJ_per_mol": -116.2, "centre": "Si2", "centre's_charge": 1.77, "centre's_neighbours": [{"atoms": "Si2–N6", "group": "NH(Si), which leaves", "length_ang": 1.73, "bond_order": 0.77, "charge": -1.18, "hydrogen_bonds_accepted": 0}, {"atoms": "Si2–N1", "group": "NH₂", "length_ang": 1.798, "bond_order": 0.64, "charge": -0.92, "hydrogen_bonds_accepted": 1, "angle_from_the_leaving_atom": 116}, {"atoms": "Si2–N3", "group": "NH₃", "length_ang": 1.984, "bond_order": 0.44, "charge": -0.78, "hydrogen_bonds_accepted": 0, "angle_from_the_leaving_atom": 90}, {"atoms": "Si2–N4", "group": "NH(Si)", "length_ang": 1.733, "bond_order": 0.77, "charge": -1.18, "hydrogen_bonds_accepted": 0, "angle_from_the_leaving_atom": 124}, {"atoms": "Si2–F8", "group": "F", "length_ang": 1.733, "bond_order": 0.45, "charge": -0.63, "hydrogen_bonds_accepted": 0, "angle_from_the_leaving_atom": 90}], "other_changing_bonds": [{"atoms": "N1–H29", "length_ang": 1.368, "bond_order": 0.36}, {"atoms": "F9–H25", "length_ang": 1.124, "bond_order": 0.42}, {"atoms": "O11–H25", "length_ang": 1.227, "bond_order": 0.41}, {"atoms": "O11–H29", "length_ang": 1.158, "bond_order": 0.48}]}, {"point": "intermediate 2", "what": "an adduct", "molecules": "Si₃H₁₄N₄F⁺ + F⁻ + 3 H₂O", "free_energy_at_25_C_kJ_per_mol": {"ωB97M-V": -75.0, "PBE0-D3(BJ)": -72.0, "r²SCAN-D4": -80.2, "LC-ωPBE-D3(BJ)": -76.1, "ωB97M-V in C-PCM": -69.3}, "energy_without_thermal_terms_by_ωB97M-V_kJ_per_mol": -160.5, "centre": "Si2", "centre's_charge": 1.78, "centre's_neighbours": [{"atoms": "Si2–N6", "group": "NH(Si), which leaves", "length_ang": 1.722, "bond_order": 0.8, "charge": -1.17, "hydrogen_bonds_accepted": 0}, {"atoms": "Si2–N1", "group": "NH₃", "length_ang": 1.86, "bond_order": 0.54, "charge": -0.8, "hydrogen_bonds_accepted": 0, "angle_from_the_leaving_atom": 116}, {"atoms": "Si2–N3", "group": "NH₃", "length_ang": 1.955, "bond_order": 0.47, "charge": -0.79, "hydrogen_bonds_accepted": 0, "angle_from_the_leaving_atom": 91}, {"atoms": "Si2–N4", "group": "NH(Si)", "length_ang": 1.721, "bond_order": 0.8, "charge": -1.17, "hydrogen_bonds_accepted": 0, "angle_from_the_leaving_atom": 129}, {"atoms": "Si2–F8", "group": "F", "length_ang": 1.725, "bond_order": 0.46, "charge": -0.62, "hydrogen_bonds_accepted": 0, "angle_from_the_leaving_atom": 90}]}, {"point": "saddle 3", "what": "Between the two ends of its descents, Si2–F8 forms.", "unstable_mode_per_cm": "72i", "that_mode_mostly_changes": ["Si2–F8"], "free_energy_at_25_C_kJ_per_mol": {"ωB97M-V": -45.7, "PBE0-D3(BJ)": -33.4, "r²SCAN-D4": -47.2, "LC-ωPBE-D3(BJ)": -44.4, "ωB97M-V in C-PCM": -29.5}, "energy_without_thermal_terms_by_ωB97M-V_kJ_per_mol": -123.3, "centre": "Si2", "centre's_charge": 1.79, "centre's_neighbours": [{"atoms": "Si2–N6", "group": "NH(Si), which leaves", "length_ang": 1.729, "bond_order": 0.74, "charge": -1.2, "hydrogen_bonds_accepted": 0}, {"atoms": "Si2–N1", "group": "NH₃", "length_ang": 1.952, "bond_order": 0.47, "charge": -0.76, "hydrogen_bonds_accepted": 0, "angle_from_the_leaving_atom": 99}, {"atoms": "Si2–N3", "group": "NH₃", "length_ang": 1.932, "bond_order": 0.47, "charge": -0.75, "hydrogen_bonds_accepted": 0, "angle_from_the_leaving_atom": 100}, {"atoms": "Si2–N4", "group": "NH(Si)", "length_ang": 1.75, "bond_order": 0.73, "charge": -1.18, "hydrogen_bonds_accepted": 0, "angle_from_the_leaving_atom": 104}, {"atoms": "Si2–F8", "group": "F", "length_ang": 2.622, "bond_order": 0.09, "charge": -0.64, "hydrogen_bonds_accepted": 3, "angle_from_the_leaving_atom": 172}, {"atoms": "Si2–F9", "group": "F", "length_ang": 1.672, "bond_order": 0.55, "charge": -0.61, "hydrogen_bonds_accepted": 0, "angle_from_the_leaving_atom": 102}], "other_imaginary_modes_counted_as_real_per_cm": ["5i"]}, {"point": "intermediate 3", "what": "an adduct", "molecules": "Si₃H₁₄N₄F₂ + 3 H₂O", "free_energy_at_25_C_kJ_per_mol": {"ωB97M-V": -97.4, "PBE0-D3(BJ)": -86.1, "r²SCAN-D4": -99.5, "LC-ωPBE-D3(BJ)": -96.0, "ωB97M-V in C-PCM": -85.4}, "energy_without_thermal_terms_by_ωB97M-V_kJ_per_mol": -178.6, "centre": "Si2", "centre's_charge": 1.79, "centre's_neighbours": [{"atoms": "Si2–N6", "group": "NH(Si), which leaves", "length_ang": 1.819, "bond_order": 0.62, "charge": -1.16, "hydrogen_bonds_accepted": 1}, {"atoms": "Si2–N1", "group": "NH₃", "length_ang": 1.971, "bond_order": 0.44, "charge": -0.74, "hydrogen_bonds_accepted": 0, "angle_from_the_leaving_atom": 93}, {"atoms": "Si2–N3", "group": "NH₃", "length_ang": 1.968, "bond_order": 0.44, "charge": -0.75, "hydrogen_bonds_accepted": 0, "angle_from_the_leaving_atom": 93}, {"atoms": "Si2–N4", "group": "NH(Si)", "length_ang": 1.814, "bond_order": 0.63, "charge": -1.17, "hydrogen_bonds_accepted": 1, "angle_from_the_leaving_atom": 93}, {"atoms": "Si2–F8", "group": "F", "length_ang": 1.731, "bond_order": 0.47, "charge": -0.64, "hydrogen_bonds_accepted": 0, "angle_from_the_leaving_atom": 177}, {"atoms": "Si2–F9", "group": "F", "length_ang": 1.73, "bond_order": 0.47, "charge": -0.64, "hydrogen_bonds_accepted": 0, "angle_from_the_leaving_atom": 89}], "imaginary_modes_counted_as_real_per_cm": ["6i"]}, {"point": "saddle 4", "what": "Between the two ends of its descents, H27 moves from O11 to N6.", "unstable_mode_per_cm": "757i", "that_mode_mostly_changes": ["O11–H27", "N6–H27"], "free_energy_at_25_C_kJ_per_mol": {"ωB97M-V": -57.8, "PBE0-D3(BJ)": -55.5, "r²SCAN-D4": -70.3, "LC-ωPBE-D3(BJ)": -61.9, "ωB97M-V in C-PCM": -47.3}, "energy_without_thermal_terms_by_ωB97M-V_kJ_per_mol": -141.5, "centre": "Si2", "centre's_charge": 1.8, "centre's_neighbours": [{"atoms": "Si2–N6", "group": "NH₂(Si), which leaves", "length_ang": 1.908, "bond_order": 0.52, "charge": -1.02, "hydrogen_bonds_accepted": 0}, {"atoms": "Si2–N1", "group": "NH₃", "length_ang": 1.932, "bond_order": 0.48, "charge": -0.76, "hydrogen_bonds_accepted": 0, "angle_from_the_leaving_atom": 93}, {"atoms": "Si2–N3", "group": "NH₃", "length_ang": 1.972, "bond_order": 0.45, "charge": -0.75, "hydrogen_bonds_accepted": 0, "angle_from_the_leaving_atom": 90}, {"atoms": "Si2–N4", "group": "NH(Si)", "length_ang": 1.793, "bond_order": 0.64, "charge": -1.19, "hydrogen_bonds_accepted": 0, "angle_from_the_leaving_atom": 92}, {"atoms": "Si2–F8", "group": "F", "length_ang": 1.714, "bond_order": 0.49, "charge": -0.65, "hydrogen_bonds_accepted": 0, "angle_from_the_leaving_atom": 88}, {"atoms": "Si2–F9", "group": "F", "length_ang": 1.718, "bond_order": 0.49, "charge": -0.64, "hydrogen_bonds_accepted": 0, "angle_from_the_leaving_atom": 175}], "other_changing_bonds": [{"atoms": "N6–H27", "length_ang": 1.212, "bond_order": 0.52}, {"atoms": "O11–H27", "length_ang": 1.324, "bond_order": 0.34}]}, {"point": "intermediate 4", "what": "an adduct", "molecules": "Si₃H₁₅N₄F₂⁺ + OH⁻ + 2 H₂O", "free_energy_at_25_C_kJ_per_mol": {"ωB97M-V": -57.9, "PBE0-D3(BJ)": -52.9, "r²SCAN-D4": -66.9, "LC-ωPBE-D3(BJ)": -60.8, "ωB97M-V in C-PCM": -42.1}, "energy_without_thermal_terms_by_ωB97M-V_kJ_per_mol": -151.8, "centre": "Si2", "centre's_charge": 1.8, "centre's_neighbours": [{"atoms": "Si2–N6", "group": "NH₂(Si), which leaves", "length_ang": 1.923, "bond_order": 0.49, "charge": -0.95, "hydrogen_bonds_accepted": 0}, {"atoms": "Si2–N1", "group": "NH₃", "length_ang": 1.973, "bond_order": 0.45, "charge": -0.75, "hydrogen_bonds_accepted": 0, "angle_from_the_leaving_atom": 171}, {"atoms": "Si2–N3", "group": "NH₃", "length_ang": 1.942, "bond_order": 0.48, "charge": -0.77, "hydrogen_bonds_accepted": 0, "angle_from_the_leaving_atom": 91}, {"atoms": "Si2–N4", "group": "NH(Si)", "length_ang": 1.784, "bond_order": 0.65, "charge": -1.19, "hydrogen_bonds_accepted": 0, "angle_from_the_leaving_atom": 95}, {"atoms": "Si2–F8", "group": "F", "length_ang": 1.695, "bond_order": 0.51, "charge": -0.63, "hydrogen_bonds_accepted": 0, "angle_from_the_leaving_atom": 91}, {"atoms": "Si2–F9", "group": "F", "length_ang": 1.723, "bond_order": 0.49, "charge": -0.62, "hydrogen_bonds_accepted": 1, "angle_from_the_leaving_atom": 87}]}, {"point": "saddle 5", "what": "Between the two ends of its descents, H26 moves from N3 to O10.", "unstable_mode_per_cm": "989i", "that_mode_mostly_changes": ["O10–H26", "N3–H26"], "free_energy_at_25_C_kJ_per_mol": {"ωB97M-V": -57.3, "PBE0-D3(BJ)": -53.6, "r²SCAN-D4": -68.0, "LC-ωPBE-D3(BJ)": -60.4, "ωB97M-V in C-PCM": -46.3}, "energy_without_thermal_terms_by_ωB97M-V_kJ_per_mol": -137.8, "centre": "Si2", "centre's_charge": 1.8, "centre's_neighbours": [{"atoms": "Si2–N6", "group": "NH₂(Si), which leaves", "length_ang": 1.967, "bond_order": 0.45, "charge": -0.92, "hydrogen_bonds_accepted": 0}, {"atoms": "Si2–N1", "group": "NH₃", "length_ang": 1.968, "bond_order": 0.45, "charge": -0.75, "hydrogen_bonds_accepted": 0, "angle_from_the_leaving_atom": 172}, {"atoms": "Si2–N3", "group": "NH₃", "length_ang": 1.865, "bond_order": 0.57, "charge": -0.88, "hydrogen_bonds_accepted": 0, "angle_from_the_leaving_atom": 91}, {"atoms": "Si2–N4", "group": "NH(Si)", "length_ang": 1.79, "bond_order": 0.64, "charge": -1.19, "hydrogen_bonds_accepted": 0, "angle_from_the_leaving_atom": 94}, {"atoms": "Si2–F8", "group": "F", "length_ang": 1.71, "bond_order": 0.49, "charge": -0.63, "hydrogen_bonds_accepted": 0, "angle_from_the_leaving_atom": 89}, {"atoms": "Si2–F9", "group": "F", "length_ang": 1.733, "bond_order": 0.47, "charge": -0.62, "hydrogen_bonds_accepted": 1, "angle_from_the_leaving_atom": 87}], "other_changing_bonds": [{"atoms": "N3–H26", "length_ang": 1.269, "bond_order": 0.46}, {"atoms": "O10–H26", "length_ang": 1.245, "bond_order": 0.41}]}, {"point": "intermediate 5", "what": "an adduct", "molecules": "Si₃H₁₄N₄F₂ + 3 H₂O", "free_energy_at_25_C_kJ_per_mol": {"ωB97M-V": -65.9, "PBE0-D3(BJ)": -55.1, "r²SCAN-D4": -66.3, "LC-ωPBE-D3(BJ)": -64.3, "ωB97M-V in C-PCM": -51.2}, "energy_without_thermal_terms_by_ωB97M-V_kJ_per_mol": -159.6, "centre": "Si2", "centre's_charge": 1.79, "centre's_neighbours": [{"atoms": "Si2–N6", "group": "NH₂(Si), which leaves", "length_ang": 1.985, "bond_order": 0.42, "charge": -0.91, "hydrogen_bonds_accepted": 0}, {"atoms": "Si2–N1", "group": "NH₃", "length_ang": 1.979, "bond_order": 0.43, "charge": -0.75, "hydrogen_bonds_accepted": 0, "angle_from_the_leaving_atom": 170}, {"atoms": "Si2–N3", "group": "NH₂", "length_ang": 1.812, "bond_order": 0.65, "charge": -0.99, "hydrogen_bonds_accepted": 1, "angle_from_the_leaving_atom": 93}, {"atoms": "Si2–N4", "group": "NH(Si)", "length_ang": 1.795, "bond_order": 0.64, "charge": -1.19, "hydrogen_bonds_accepted": 0, "angle_from_the_leaving_atom": 93}, {"atoms": "Si2–F8", "group": "F", "length_ang": 1.729, "bond_order": 0.47, "charge": -0.64, "hydrogen_bonds_accepted": 0, "angle_from_the_leaving_atom": 87}, {"atoms": "Si2–F9", "group": "F", "length_ang": 1.743, "bond_order": 0.47, "charge": -0.62, "hydrogen_bonds_accepted": 1, "angle_from_the_leaving_atom": 86}]}, {"point": "saddle 6", "what": "Between the two ends of its descents, Si2–N6 breaks.", "unstable_mode_per_cm": "108i", "that_mode_mostly_changes": ["Si2–N6"], "free_energy_at_25_C_kJ_per_mol": {"ωB97M-V": -52.4, "PBE0-D3(BJ)": -39.5, "r²SCAN-D4": -53.7, "LC-ωPBE-D3(BJ)": -45.0, "ωB97M-V in C-PCM": -42.0}, "energy_without_thermal_terms_by_ωB97M-V_kJ_per_mol": -134.9, "centre": "Si2", "centre's_charge": 1.83, "centre's_neighbours": [{"atoms": "Si2–N6", "group": "NH₂(Si), which leaves", "length_ang": 2.487, "bond_order": 0.19, "charge": -0.97, "hydrogen_bonds_accepted": 0}, {"atoms": "Si2–N1", "group": "NH₂", "length_ang": 1.785, "bond_order": 0.67, "charge": -0.99, "hydrogen_bonds_accepted": 1, "angle_from_the_leaving_atom": 171}, {"atoms": "Si2–N3", "group": "NH₃", "length_ang": 1.952, "bond_order": 0.47, "charge": -0.73, "hydrogen_bonds_accepted": 0, "angle_from_the_leaving_atom": 76}, {"atoms": "Si2–N4", "group": "NH(Si)", "length_ang": 1.759, "bond_order": 0.71, "charge": -1.18, "hydrogen_bonds_accepted": 0, "angle_from_the_leaving_atom": 82}, {"atoms": "Si2–F8", "group": "F", "length_ang": 1.694, "bond_order": 0.5, "charge": -0.63, "hydrogen_bonds_accepted": 0, "angle_from_the_leaving_atom": 83}, {"atoms": "Si2–F9", "group": "F", "length_ang": 1.706, "bond_order": 0.49, "charge": -0.61, "hydrogen_bonds_accepted": 1, "angle_from_the_leaving_atom": 85}]}, {"point": "the products' complex", "molecules": "Si₂H₁₁N₃OF₂ + SiH₅N + 2 H₂O", "free_energy_at_25_C_kJ_per_mol": {"ωB97M-V": -127.9, "PBE0-D3(BJ)": -110.6, "r²SCAN-D4": -129.5, "LC-ωPBE-D3(BJ)": -119.6, "ωB97M-V in C-PCM": -124.8}, "energy_without_thermal_terms_by_ωB97M-V_kJ_per_mol": -211.1, "centre": "Si2", "centre's_charge": 1.83, "centre's_neighbours": [{"atoms": "Si2–N6", "group": "NH₂(Si), which leaves", "length_ang": 3.934, "bond_order": 0, "charge": -1.01, "hydrogen_bonds_accepted": 1}, {"atoms": "Si2–N1", "group": "NH₃", "length_ang": 1.959, "bond_order": 0.45, "charge": -0.76, "hydrogen_bonds_accepted": 0}, {"atoms": "Si2–N3", "group": "NH₃", "length_ang": 1.965, "bond_order": 0.44, "charge": -0.75, "hydrogen_bonds_accepted": 0}, {"atoms": "Si2–N4", "group": "NH(Si)", "length_ang": 1.784, "bond_order": 0.65, "charge": -1.2, "hydrogen_bonds_accepted": 0}, {"atoms": "Si2–F8", "group": "F", "length_ang": 1.741, "bond_order": 0.47, "charge": -0.64, "hydrogen_bonds_accepted": 1}, {"atoms": "Si2–F9", "group": "F", "length_ang": 1.714, "bond_order": 0.49, "charge": -0.63, "hydrogen_bonds_accepted": 0}, {"atoms": "Si2–O10", "group": "OH", "length_ang": 1.749, "bond_order": 0.57, "charge": -0.89, "hydrogen_bonds_accepted": 1}], "imaginary_modes_counted_as_real_per_cm": ["13i"]}], "net_reaction": {"about": "That bond's reaction with the neutral reagent, between separate molecules in the continuum with no explicit water, each at 1 mol/L but for water, which is pure. Against eight measured equilibria, ωB97M-V's net reactions are 28 kJ/mol (109%) too favourable for the four in which HF replaces a borate's OH, and 6 (47%) off on average for the rest. Against the NBS tables (Wagman et al., J. Phys. Chem. Ref. Data 11, Suppl. 2, 1982), ωB97M-V in SMD hydrates a lone HF 14 kJ/mol (43%) too weakly, and a water 4 kJ/mol (16%) too strongly, which by itself makes the side with HF too high.", "smiles": "F + N[Si](N)(N[SiH3])N[SiH3] >> N[SiH3] + N[Si](N)(F)N[SiH3]", "free_energy_at_25_C_kJ_per_mol": {"ωB97M-V": -82.1, "PBE0-D3(BJ)": -77.0, "r²SCAN-D4": -86.6, "LC-ωPBE-D3(BJ)": -76.7, "CCSD(T)": -80.0, "ωB97M-V in C-PCM": -83.5}, "energy_without_thermal_terms_by_ωB97M-V_kJ_per_mol": -72.4}, "other_saddles_or_held_points": {"about": "These are the structures' own B3LYP-D4 energies, with no thermal terms, above the reactants' complex. None is on the paths above.", "list": [{"between": ["the products' complex", "an adduct"], "is_a_saddle": true, "energy_kJ_per_mol": -36.1, "changing_bonds_ang": ["Si–N 3.29"]}, {"between": ["an adduct", "an adduct"], "is_a_saddle": true, "energy_kJ_per_mol": -7.3, "changing_bonds_ang": ["N–H 1.48", "F–H 1.17", "O–H 1.10", "O–H 1.18"]}, {"between": ["intermediate 2", "an adduct"], "is_a_saddle": true, "energy_kJ_per_mol": -3.7, "changing_bonds_ang": ["Si–O 2.77"]}, {"between": ["the products' complex", "intermediate 4"], "is_a_saddle": true, "energy_kJ_per_mol": -0.7, "changing_bonds_ang": ["N–H 1.10", "Si–N 3.07", "O–H 1.52"]}, {"between": ["intermediate 2", "an adduct"], "is_a_saddle": true, "energy_kJ_per_mol": 5.0, "changing_bonds_ang": ["Si–O 2.45", "F–H 1.46", "O–H 1.03"]}, {"between": ["an adduct", "an adduct"], "is_a_saddle": true, "energy_kJ_per_mol": 12.0, "changing_bonds_ang": ["N–H 1.28", "O–H 1.08", "O–H 1.24", "O–H 1.39"]}, {"between": ["the reactants' complex", "intermediate 2"], "is_a_saddle": true, "energy_kJ_per_mol": 32.8, "changing_bonds_ang": ["Si–F 2.67", "N–H 1.50", "F–H 1.02"]}]}, "starts_in_the_search": 9187, "series": ["Si(NH₂)–NHSiH₃, with NH₂ or NHSiH₃ on the centre, in which what changes is the number of NHSiH₃ groups on the centre", "Si(NHSiH₃)(NH₂)₂–NHSiH₃ with each etchant"], "structures_ang": {"the separate cluster": ["N -2.078 -1.458 -0.126", "Si -0.740 -0.382 -0.084", "N -0.831 1.268 -0.572", "N 0.408 -1.050 -1.188", "Si 1.712 -0.251 -1.990", "N -0.308 -0.267 1.584", "Si 0.581 0.983 2.375", "H -2.837 -1.350 0.543", "H -2.434 -1.792 -1.020", "H -0.946 1.498 -1.558", "H -1.343 1.936 0.000", "H 0.391 -2.064 -1.290", "H 2.580 0.507 -1.050", "H 2.537 -1.284 -2.667", "H 1.243 0.717 -3.017", "H -0.499 -1.092 2.153", "H 1.868 1.288 1.695", "H -0.177 2.261 2.452", "H 0.874 0.532 3.760"], "the reactants' complex": ["N 0.866 0.708 -0.821", "Si -0.364 -0.447 -0.574", "N -0.666 -0.407 1.229", "N 0.043 -2.066 -0.918", "Si 1.227 -2.707 -2.017", "N -1.809 -0.005 -1.350", "Si -2.735 -0.979 -2.454", "F 3.227 -0.438 0.700", "F 1.747 -0.367 2.493", "O 1.733 2.200 3.164", "O 0.425 3.038 0.872", "O -1.950 2.079 1.793", "H 1.806 0.484 -0.479", "H 0.925 1.126 -1.750", "H -1.193 0.456 1.502", "H -1.224 -1.208 1.549", "H -0.513 -2.774 -0.431", "H 1.770 -1.578 -2.806", "H 0.599 -3.699 -2.925", "H 2.338 -3.383 -1.301", "H -2.172 0.935 -1.180", "H -3.251 -2.210 -1.804", "H -3.876 -0.153 -2.912", "H -1.927 -1.397 -3.627", "H 2.587 -0.421 1.513", "H 0.230 -0.415 1.779", "H 1.780 1.232 2.961", "H 2.654 2.483 3.260", "H 0.948 2.810 1.677", "H 0.591 2.285 0.257", "H -1.155 2.554 1.436", "H -2.663 2.264 1.164"], "saddle 1": ["N 1.161 1.464 1.589", "Si 0.174 0.967 0.084", "N -1.391 1.154 0.768", "N 0.609 -0.662 -0.137", "Si 1.782 -1.379 -1.185", "N 0.835 2.020 -1.083", "Si 0.598 2.193 -2.796", "F -1.396 0.529 -1.899", "F -2.128 -1.635 -1.914", "O 0.503 -0.491 3.551", "O -1.863 -1.179 2.352", "O -1.729 -3.075 0.302", "H 0.965 2.410 1.938", "H 2.172 1.420 1.415", "H -1.517 1.913 1.440", "H -2.156 1.167 0.095", "H -0.008 -1.334 0.324", "H 1.238 -1.753 -2.517", "H 2.898 -0.426 -1.393", "H 2.297 -2.618 -0.548", "H 1.504 2.697 -0.713", "H 1.673 3.128 -3.228", "H 0.784 0.926 -3.537", "H -0.692 2.815 -3.182", "H -0.333 -0.857 3.163", "H -1.748 -0.576 -1.904", "H 1.143 -1.217 3.502", "H 0.966 0.793 2.372", "H -1.787 -0.360 1.801", "H -1.804 -1.909 1.692", "H -1.847 -2.562 -0.535", "H -0.901 -3.563 0.187"], "intermediate 1": ["N 1.476 0.477 0.512", "Si -0.119 -0.334 0.464", "N -0.717 0.875 1.899", "N -0.370 -1.711 1.476", "Si -0.025 -3.362 1.095", "N -1.331 0.297 -0.624", "Si -1.861 -0.514 -2.073", "F 0.468 -1.386 -0.806", "F 2.984 -0.500 2.191", "O -0.151 3.604 1.033", "O -0.020 2.728 -1.584", "O 2.346 -0.997 -2.794", "H 1.990 0.392 -0.368", "H 2.309 -0.082 1.456", "H -0.167 0.750 2.756", "H -1.695 0.716 2.163", "H -0.751 -1.566 2.410", "H -0.813 -3.883 -0.051", "H -0.386 -4.161 2.296", "H 1.410 -3.607 0.800", "H -0.845 4.271 1.136", "H -2.198 -1.944 -1.865", "H -3.091 0.189 -2.522", "H -0.852 -0.422 -3.154", "H 1.453 1.473 0.740", "H -0.630 1.878 1.642", "H -2.061 0.876 -0.207", "H -0.119 3.413 0.064", "H -0.624 3.162 -2.206", "H -0.460 1.876 -1.356", "H 3.169 -1.349 -2.425", "H 1.679 -1.159 -2.099"], "saddle 2": ["N -1.541 1.041 -0.419", "Si -0.711 -0.531 -0.686", "N 0.551 0.406 -1.896", "N -1.230 -1.548 -1.989", "Si -2.412 -2.805 -1.896", "N 0.596 -0.904 0.385", "Si 0.494 -1.829 1.839", "F -1.826 -1.310 0.387", "F 0.963 1.599 2.963", "O 3.262 1.172 1.638", "O -0.325 2.520 1.226", "O 1.960 2.539 -0.445", "H -2.492 0.915 -0.065", "H -1.613 1.637 -1.247", "H 0.092 0.826 -2.710", "H 1.253 -0.241 -2.270", "H -0.797 -1.438 -2.904", "H -3.766 -2.318 -1.524", "H -2.053 -3.890 -0.947", "H -2.507 -3.408 -3.254", "H 2.446 1.244 2.189", "H -0.401 -1.250 2.873", "H 1.867 -1.887 2.409", "H 0.047 -3.228 1.606", "H 0.314 2.025 2.149", "H 1.075 1.167 -1.423", "H 1.523 -0.541 0.179", "H 3.386 0.222 1.495", "H -0.900 1.821 0.505", "H -0.932 3.200 1.555", "H 2.518 2.042 0.194", "H 1.161 2.750 0.081"], "intermediate 2": ["N -1.098 0.338 0.656", "Si -0.110 -0.957 -0.241", "N 0.801 0.502 -1.170", "N -0.807 -1.522 -1.710", "Si -1.901 -2.854 -1.886", "N 1.367 -1.429 0.509", "Si 1.569 -2.664 1.705", "F -0.966 -2.155 0.657", "F 2.011 2.263 0.526", "O -1.563 2.529 -1.133", "O 0.477 4.139 -0.325", "O 0.665 1.506 2.576", "H -1.383 1.139 0.053", "H -0.537 0.745 1.441", "H 0.161 1.075 -1.730", "H 1.505 0.139 -1.821", "H -0.558 -1.057 -2.581", "H -3.182 -2.654 -1.161", "H -1.325 -4.148 -1.441", "H -2.208 -2.963 -3.337", "H -2.411 2.995 -1.108", "H 0.805 -2.399 2.951", "H 3.015 -2.688 2.051", "H 1.192 -4.017 1.222", "H -1.947 -0.058 1.070", "H 1.302 1.161 -0.525", "H 2.220 -0.929 0.267", "H -0.886 3.190 -0.833", "H 1.103 3.444 0.041", "H 0.269 4.718 0.423", "H 1.159 0.806 3.028", "H 1.259 1.807 1.826"], "saddle 3": ["N -1.492 0.614 -1.554", "Si -0.993 -0.200 0.149", "N 0.006 -1.252 1.424", "N -0.178 1.267 0.645", "Si 1.466 1.695 0.943", "N -2.520 -0.126 0.956", "Si -2.962 0.917 2.254", "F 1.400 -0.601 -0.846", "F -1.118 -1.633 -0.704", "O 3.991 -0.891 -0.434", "O 1.235 -3.085 -1.733", "O 1.090 0.768 -3.014", "H -2.190 0.060 -2.058", "H 0.296 -3.301 -1.638", "H 0.954 -1.424 1.071", "H -0.433 -2.165 1.569", "H -0.726 2.099 0.412", "H 2.265 2.034 -0.264", "H 1.453 2.922 1.787", "H 2.165 0.629 1.696", "H 3.019 -0.780 -0.590", "H -4.343 0.561 2.671", "H -2.946 2.354 1.870", "H -2.066 0.779 3.435", "H -0.677 0.726 -2.183", "H 0.088 -0.807 2.343", "H -3.219 -0.815 0.680", "H 4.244 -1.647 -0.983", "H -1.891 1.549 -1.426", "H 1.286 -2.150 -1.410", "H 1.485 1.642 -2.882", "H 1.312 0.258 -2.187"], "intermediate 3": ["N -2.016 -0.919 0.545", "Si -0.374 0.009 1.117", "N 1.145 0.928 1.967", "N -0.425 1.185 -0.263", "Si -1.353 2.639 -0.257", "N 0.706 -1.156 0.231", "Si 1.461 -2.517 0.984", "F -1.386 1.061 2.047", "F -0.392 -1.069 2.470", "O 2.275 1.898 -0.769", "O -0.638 0.169 -3.369", "O -0.619 -2.235 -2.016", "H 1.878 1.166 1.290", "H 0.287 0.386 -3.556", "H 1.576 0.359 2.700", "H 1.328 -0.687 -0.431", "H -0.430 0.739 -1.184", "H -0.861 3.589 0.773", "H -2.820 2.470 -0.048", "H -1.191 3.293 -1.586", "H 2.361 2.862 -0.757", "H 2.404 -3.117 -0.001", "H 0.466 -3.557 1.345", "H 2.259 -2.209 2.205", "H -2.830 -0.561 1.052", "H 0.856 1.805 2.408", "H -0.154 -1.914 -1.193", "H 1.305 1.727 -0.632", "H -1.975 -1.926 0.722", "H -0.605 -0.721 -2.942", "H -0.023 -2.894 -2.402", "H -2.213 -0.799 -0.451"], "saddle 4": ["N 1.714 0.592 0.196", "Si 0.573 -0.963 0.309", "N -0.392 -2.682 0.353", "N -0.446 -0.242 1.596", "Si -0.405 -0.624 3.267", "N -0.594 -0.338 -1.065", "Si -2.328 -0.099 -0.755", "F 1.529 -1.668 -0.927", "F 1.636 -1.649 1.470", "O 0.017 3.145 0.164", "O 0.129 1.849 -2.128", "O 2.645 1.257 -2.639", "H 2.200 0.688 -0.708", "H 2.434 0.530 0.920", "H 0.178 -3.389 0.825", "H -0.599 -3.056 -0.578", "H -0.789 0.701 1.415", "H -1.537 0.070 3.942", "H 0.832 -0.220 3.998", "H -0.567 -2.087 3.477", "H -0.833 2.919 0.570", "H -2.520 1.149 0.012", "H -2.982 0.045 -2.080", "H -2.937 -1.249 -0.051", "H 1.208 1.475 0.356", "H -1.279 -2.635 0.861", "H -0.237 0.705 -1.570", "H -0.022 2.739 -0.753", "H -0.478 2.043 -2.856", "H 1.672 1.500 -2.558", "H 2.662 0.467 -3.198", "H -0.483 -0.974 -1.863"], "intermediate 4": ["N 2.262 -1.225 1.264", "Si 0.870 -0.611 0.009", "N 0.598 0.918 1.176", "N -0.430 -1.509 0.838", "Si -0.610 -3.218 0.926", "N -0.273 0.150 -1.336", "Si -1.924 -0.528 -1.522", "F 1.209 -1.945 -0.980", "F 2.154 0.265 -0.732", "O -1.917 2.408 1.066", "O -0.663 2.821 -1.135", "O 1.959 3.074 -1.230", "H 2.683 -2.096 0.925", "H 1.903 -1.426 2.202", "H 1.218 1.698 0.935", "H 0.783 0.696 2.159", "H -0.977 -1.008 1.537", "H -1.677 -3.513 1.919", "H 0.631 -3.913 1.374", "H -1.000 -3.849 -0.361", "H -2.702 1.871 0.885", "H -2.747 -0.158 -0.357", "H -2.482 0.131 -2.731", "H -1.875 -1.981 -1.757", "H 3.033 -0.558 1.371", "H -0.365 1.309 1.160", "H -0.392 1.222 -1.252", "H -1.517 2.626 0.148", "H -1.149 3.127 -1.914", "H 0.951 3.033 -1.222", "H 2.218 2.141 -1.139", "H 0.229 0.044 -2.226"], "saddle 5": ["N 2.142 -1.431 1.354", "Si 0.712 -0.654 0.247", "N 0.163 0.444 1.651", "N -0.446 -1.966 0.625", "Si -0.375 -3.578 0.029", "N -0.521 0.259 -0.983", "Si -2.200 -0.376 -1.086", "F 1.295 -1.567 -1.076", "F 1.862 0.576 -0.160", "O -0.999 2.511 0.823", "O -0.366 4.012 -1.251", "O 1.869 2.578 -2.092", "H 2.585 -2.225 0.882", "H 1.788 -1.784 2.248", "H 0.963 0.820 2.167", "H -0.417 -0.028 2.348", "H -1.005 -1.868 1.470", "H -1.411 -4.374 0.745", "H 0.936 -4.250 0.264", "H -0.650 -3.688 -1.426", "H -1.947 2.458 1.012", "H -2.813 -0.344 0.254", "H -2.926 0.577 -1.964", "H -2.212 -1.704 -1.720", "H 2.890 -0.764 1.566", "H -0.460 1.483 1.273", "H -0.592 1.247 -0.684", "H -0.631 3.481 -0.437", "H -0.141 4.894 -0.919", "H 1.092 3.119 -1.815", "H 1.905 1.861 -1.431", "H -0.089 0.281 -1.914"], "intermediate 5": ["N 2.284 -1.243 1.524", "Si 0.866 -0.597 0.305", "N 0.332 0.700 1.452", "N -0.342 -1.801 0.864", "Si -0.357 -3.477 0.499", "N -0.314 0.074 -1.143", "Si -2.058 -0.352 -1.021", "F 1.442 -1.763 -0.834", "F 2.067 0.493 -0.335", "O -1.366 2.700 0.766", "O -0.815 3.466 -1.764", "O 1.913 2.825 -1.827", "H 2.743 -2.086 1.168", "H 1.907 -1.478 2.446", "H 1.095 1.325 1.715", "H -0.058 0.344 2.326", "H -0.901 -1.546 1.676", "H -1.438 -4.113 1.304", "H 0.910 -4.190 0.837", "H -0.636 -3.776 -0.930", "H -2.268 2.432 0.997", "H -2.575 -0.062 0.326", "H -2.752 0.529 -1.996", "H -2.245 -1.753 -1.435", "H 3.020 -0.546 1.670", "H -0.771 1.910 1.012", "H -0.210 1.092 -1.212", "H -1.099 3.183 -0.854", "H -1.363 2.950 -2.373", "H 0.952 3.039 -1.832", "H 1.978 2.004 -1.301", "H 0.063 -0.286 -2.028"], "saddle 6": ["N 1.530 0.634 -1.273", "Si -0.018 0.680 -0.384", "N -0.359 -1.235 -0.542", "N -0.298 2.354 0.079", "Si -1.142 3.558 -0.799", "N -2.197 0.347 0.766", "Si -2.079 0.287 2.518", "F -0.999 0.839 -1.757", "F 0.665 0.300 1.132", "O 2.476 -1.763 -2.098", "O 2.287 -3.612 -0.109", "O 1.814 -2.052 2.159", "H 2.122 -0.846 -1.828", "H 1.520 -4.173 -0.297", "H 0.422 -1.697 -1.021", "H -0.465 -1.711 0.358", "H 0.063 2.633 0.989", "H -0.610 3.773 -2.173", "H -2.599 3.273 -0.956", "H -1.023 4.843 -0.058", "H 2.068 -1.961 -2.954", "H -1.390 -0.971 2.882", "H -3.414 0.295 3.173", "H -1.324 1.468 2.986", "H 1.503 1.223 -2.107", "H -1.198 -1.436 -1.093", "H -2.733 -0.435 0.376", "H -2.648 1.199 0.426", "H 2.302 0.987 -0.704", "H 2.335 -2.978 -0.869", "H 1.424 -1.224 1.824", "H 1.966 -2.598 1.354"], "the products' complex": ["N 0.240 1.812 0.661", "Si -0.536 0.065 0.238", "N -1.001 -1.794 -0.196", "N -1.881 0.726 -0.730", "Si -3.340 1.438 -0.199", "N 3.262 -0.789 -0.329", "Si 3.152 -1.051 -2.044", "F 0.761 -0.598 1.191", "F 0.499 0.018 -1.128", "O -1.551 0.076 1.662", "O -3.377 -1.927 1.881", "O 3.236 1.932 0.344", "H 0.035 2.104 1.620", "H -0.149 2.534 0.049", "H -1.857 -2.096 0.284", "H -1.165 -1.905 -1.199", "H -1.703 0.797 -1.730", "H -4.032 2.012 -1.389", "H -3.152 2.556 0.771", "H -4.301 0.498 0.442", "H 3.986 -1.321 0.154", "H 2.807 0.201 -2.758", "H 2.178 -2.101 -2.444", "H 4.503 -1.479 -2.490", "H 1.267 1.842 0.549", "H -0.263 -2.455 0.064", "H 2.385 -0.847 0.198", "H 3.464 2.456 -0.438", "H -3.015 -2.520 2.555", "H -1.052 -0.016 2.485", "H 3.356 0.984 0.061", "H -2.756 -1.154 1.864"]}, "run_times": ["search by a learned potential (OrbMol-v2) plus a model of solvation (32 atoms): 1,008 s on 32 vCPUs (Intel Xeon).", "convergence of saddles, with the descents to their ends, by B3LYP-D4 in C-PCM water, in PySCF, 13 runs (32 atoms): 506 to 1,885 s each on 16 vCPUs (AMD EPYC, Intel Xeon).", "relaxation of the lowest candidates by B3LYP-D4 in C-PCM water, in PySCF, 7 runs (32 atoms): 496 to 1,866 s each on 16 vCPUs (AMD EPYC, Intel Xeon).", "vibrations by B3LYP-D4 in C-PCM water, in PySCF, 13 runs (32 atoms): 840 to 1,397 s each on 32 vCPUs (AMD EPYC, Intel Xeon).", "def2-TZVPD single points in PySCF, in four functionals in SMD water, and in ωB97M-V also in C-PCM and a vacuum, 19 runs (32 atoms): 709 to 1,127 s each on 8 vCPUs (AMD EPYC, Intel Xeon).", "search by a learned potential (OrbMol-v2) plus a model of solvation, 3 runs (13 to 19 atoms): 159 to 451 s each on 16 vCPUs (AMD EPYC).", "relaxation of the lowest candidates by B3LYP-D4 in C-PCM water, in PySCF (19 atoms): 219 s on 8 vCPUs (AMD EPYC).", "vibrations by B3LYP-D4 in C-PCM water, in PySCF, 2 runs (14 to 19 atoms): 147 to 234 s each on 16 vCPUs (AMD EPYC).", "relaxation of the lowest candidates by B3LYP-D4 in C-PCM water, in PySCF, 4 runs (2 to 14 atoms): 12 to 169 s each on 4 vCPUs (AMD EPYC).", "vibrations by B3LYP-D4 in C-PCM water, in PySCF, 3 runs (2 to 13 atoms): 7 to 175 s each on 4 vCPUs (AMD EPYC).", "search by a learned potential (OrbMol-v2) plus a model of solvation, 2 runs (2 to 7 atoms): 11 to 22 s each on 4 vCPUs (AMD EPYC).", "def2-TZVPD single points in PySCF, in four functionals in SMD water, and in ωB97M-V also in C-PCM and a vacuum, 5 runs (2 to 19 atoms): 11 to 300 s each on 4 vCPUs (AMD EPYC)."]}